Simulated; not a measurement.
{"material": "amorphous Ga₂O₃ on SiGe", "family": "amorphous insulators on silicon, germanium and other cubic channels", "design": {"channel": "SiGe", "host": "Ga", "guest": null, "share": 0.3, "nitrogen": 0}, "what": "one periodic stack of amorphous Ga₂O₃ and SiGe(001), with two interfaces", "formula": "Ga58Ge44O103Si44", "method": "A stack is periodic, with two abrupt interfaces on SiGe(001), and has no native oxide, interlayer, hydrogen or fixed charge. The insulator has just enough extra anions to take the electrons of the faces' cut bonds. The channel is an unstrained, ordered cell of eight atoms, and not a random alloy. The insulator was melted and quenched between the faces by the learned potential PET-MAD, with every mass set to 25 u, under restraints that keep the channel whole, its back bonds free of anions, the anions apart and the film unpolarised. Then r²SCAN relaxed it for up to about eight steps at one k-point, with the channel's inner planes held, and lined up the two sides by the potentials at their atoms. The insulator's edges are medians over 6 cells of the glass alone, which PET-MAD quenched and r²SCAN relaxed. They are from PBE0 with 1/ε∞ of exact exchange, in one snapshot of PET-MAD's zero-point and 300 K vibrations. The channel's edges are HSE06's at r²SCAN's lattice, with the valence edge raised as spin–orbit coupling raises r²SCAN's. The code is our DFT code, but for the channel's lattice and spin–orbit shift and the glass's ε∞, which are VASP's.", "check_against_measurements": {"summary": "This method failed its check, against internal photoemission from one group on 12 channels and photoemission from seven groups on silicon. Between channels, a change in the insulator's conduction edge over the channel's valence edge was 0.68 eV off (root mean square), where 0.5 was allowed and predicting no change gives 0.70. A change of insulator was 0.69 eV off for electrons, against 0.64, and 0.87 for holes, against 0.92. Without silica, both were about twice as far off as predicting no change. Against internal photoemission, the conduction edges of insulators other than silica lay 0.5 eV too low on silicon, on average, and 0.5 eV too high on germanium. Barriers for holes were 0.7 eV too high on average, and Al₂O₃'s and HfO₂'s on silicon 0.9 to 2.3 eV too high. Nine of the alloy channels weren't compared, SiGe among them. The channel's gap, which the barrier for electrons subtracts, is unchecked, as are the density, the permittivity and the bonds.", "properties": {}}, "caveats": ["The potential feels no long-range field, and it sets where the ions near the interface end up, and so the interface's dipole. Melting eight pairs again in r²SCAN moved their mean barriers by up to 0.7 eV, and the standard errors leave that out.", "A stack has a gap if r²SCAN gives it over 0.3 eV at its one k-point. The others are averaged in, and the mean is unsound if they are the majority.", "By our own rule, a cell is partly crystallised if its cations' strongest Bragg peak is over half a perfect crystal's. Glassy ones have 0.15 to 0.4 of it, and some lie between.", "The hybrid's gaps of these glasses can miss those of real films by about 2 eV either way. Silica's is 9.9 eV against a measured 8.9 (Afanas'ev and Stesmans, 2000)."], "this_stack": {"electron_barrier_ev": 0.095, "hole_barrier_ev": 3.711, "r2scan_gap_at_one_k_point_ev": 0.734}, "mean_of_all_stacks": {"electron_barrier_ev": null, "hole_barrier_ev": null, "percent_with_a_gap": 20.0}, "partly_crystallised": false, "strongest_bragg_peak_of_the_cations": 0.188, "mean_atom_of_the_channel_faces": {"bonds_to_insulator_anions": 2.0, "bonds_to_insulator_cations": 0.0, "bonds_along_the_face": 0.0, "share_with_under_four_bonds": 0.0}, "largest_force_left_ev_angstrom": 0.104, "quench_ps": 14.7, "structure_from_learned_potential": {"lattice_angstrom": [[11.106, 0.0, 0.0], [0.0, 11.106, 0.0], [0.0, 0.0, 33.257]], "sites_fractional": [["Si", 0.0334, 0.0248, 0.4159], ["Ge", 0.2324, 0.2403, 0.4126], ["Si", 0.0168, 0.5194, 0.4212], ["Ge", 0.2288, 0.7376, 0.4231], ["Si", 0.5345, 0.0103, 0.4187], ["Ge", 0.7273, 0.2348, 0.4195], ["Si", 0.5248, 0.5281, 0.423], ["Ge", 0.7425, 0.7363, 0.417], ["Si", 0.1177, 0.3842, 0.3751], ["Ge", 0.3874, 0.1205, 0.3783], ["Si", 0.1231, 0.8755, 0.3756], ["Ge", 0.3797, 0.6254, 0.3802], ["Si", 0.6159, 0.3802, 0.3787], ["Ge", 0.8824, 0.1295, 0.378], ["Si", 0.629, 0.8765, 0.3746], ["Ge", 0.8882, 0.6273, 0.3762], ["Si", 0.0011, 0.2542, 0.3343], ["Ge", 0.2534, 0.0009, 0.3352], ["Si", 0.0043, 0.7526, 0.3336], ["Ge", 0.251, 0.5044, 0.3353], ["Si", 0.5029, 0.2513, 0.3353], ["Ge", 0.7536, 0.004, 0.3346], ["Si", 0.5014, 0.751, 0.3354], ["Ge", 0.7498, 0.5002, 0.3362], ["Si", 0.1223, 0.125, 0.2922], ["Ge", 0.3778, 0.375, 0.2922], ["Si", 0.1223, 0.625, 0.2922], ["Ge", 0.3778, 0.875, 0.2922], ["Si", 0.6223, 0.125, 0.2922], ["Ge", 0.8778, 0.375, 0.2922], ["Si", 0.6223, 0.625, 0.2922], ["Ge", 0.8778, 0.875, 0.2922], ["Si", 0.0027, 0.0, 0.2505], ["Ge", 0.2472, 0.25, 0.2505], ["Si", 0.0027, 0.5, 0.2505], ["Ge", 0.2472, 0.75, 0.2505], ["Si", 0.5027, 0.0, 0.2505], ["Ge", 0.7472, 0.25, 0.2505], ["Si", 0.5027, 0.5, 0.2505], ["Ge", 0.7472, 0.75, 0.2505], ["Si", 0.1223, 0.375, 0.2087], ["Ge", 0.3778, 0.125, 0.2087], ["Si", 0.1223, 0.875, 0.2087], ["Ge", 0.3778, 0.625, 0.2087], ["Si", 0.6223, 0.375, 0.2087], ["Ge", 0.8778, 0.125, 0.2087], ["Si", 0.6223, 0.875, 0.2087], ["Ge", 0.8778, 0.625, 0.2087], ["Si", 0.0027, 0.25, 0.167], ["Ge", 0.2472, 0.0, 0.167], ["Si", 0.0027, 0.75, 0.167], ["Ge", 0.2472, 0.5, 0.167], ["Si", 0.5027, 0.25, 0.167], ["Ge", 0.7472, 0.0, 0.167], ["Si", 0.5027, 0.75, 0.167], ["Ge", 0.7472, 0.5, 0.167], ["Si", 0.1223, 0.125, 0.1252], ["Ge", 0.3778, 0.375, 0.1252], ["Si", 0.1223, 0.625, 0.1252], ["Ge", 0.3778, 0.875, 0.1252], ["Si", 0.6223, 0.125, 0.1252], ["Ge", 0.8778, 0.375, 0.1252], ["Si", 0.6223, 0.625, 0.1252], ["Ge", 0.8778, 0.875, 0.1252], ["Si", 0.0032, 0.0012, 0.0845], ["Ge", 0.2546, 0.2471, 0.0817], ["Si", 0.0021, 0.5002, 0.0818], ["Ge", 0.2499, 0.7516, 0.084], ["Si", 0.5011, 0.9988, 0.0813], ["Ge", 0.7529, 0.2492, 0.0839], ["Si", 0.503, 0.5003, 0.0843], ["Ge", 0.7487, 0.747, 0.0808], ["Si", 0.1293, 0.3771, 0.0415], ["Ge", 0.3867, 0.1279, 0.0364], ["Si", 0.1241, 0.8791, 0.0439], ["Ge", 0.3853, 0.6301, 0.0434], ["Si", 0.6278, 0.3776, 0.0443], ["Ge", 0.8969, 0.1372, 0.0421], ["Si", 0.6159, 0.8681, 0.0387], ["Ge", 0.8885, 0.6303, 0.0367], ["Si", 0.0384, 0.2405, 0.9965], ["Ge", 0.2318, 0.0143, 0.9992], ["Si", 0.0351, 0.7452, 0.9977], ["Ge", 0.2385, 0.527, 0.0023], ["Si", 0.5405, 0.2401, 0.0001], ["Ge", 0.7459, 0.0173, 0.0088], ["Si", 0.5207, 0.7179, 0.9956], ["Ge", 0.7375, 0.51, 0.9978], ["O", 0.5131, 0.9783, 0.9539], ["Ga", 0.6718, 0.1736, 0.8574], ["O", 0.8332, 0.8125, 0.8877], ["O", 0.3977, 0.9085, 0.8767], ["O", 0.418, 0.8899, 0.6487], ["Ga", 0.7337, 0.7214, 0.6311], ["O", 0.7561, 0.2846, 0.4695], ["Ga", 0.1009, 0.848, 0.5699], ["Ga", 0.2764, 0.7923, 0.648], ["Ga", 0.8009, 0.9272, 0.6755], ["O", 0.4399, 0.7324, 0.9537], ["O", 0.2546, 0.9309, 0.9556], ["Ga", 0.0847, 0.5932, 0.5079], ["O", 0.9563, 0.7233, 0.6818], ["O", 0.985, 0.8188, 0.9601], ["O", 0.1833, 0.9573, 0.8155], ["Ga", 0.6385, 0.0503, 0.9312], ["O", 0.0682, 0.0518, 0.745], ["Ga", 0.0769, 0.8998, 0.7137], ["Ga", 0.7235, 0.1753, 0.6234], ["Ga", 0.5667, 0.8331, 0.5672], ["Ga", 0.8151, 0.9478, 0.8451], ["O", 0.6027, 0.0982, 0.7549], ["Ga", 0.4794, 0.5842, 0.6121], ["O", 0.9077, 0.3256, 0.8748], ["O", 0.0115, 0.217, 0.6688], ["O", 0.17, 0.7005, 0.5401], ["O", 0.662, 0.3657, 0.8603], ["Ga", 0.3729, 0.9138, 0.4922], ["O", 0.2203, 0.6545, 0.6787], ["Ga", 0.6292, 0.9326, 0.7604], ["Ga", 0.0906, 0.816, 0.8074], ["O", 0.8111, 0.1258, 0.8307], ["O", 0.0246, 0.5089, 0.6305], ["Ga", 0.1019, 0.3573, 0.8071], ["O", 0.6363, 0.6197, 0.4296], ["O", 0.1105, 0.614, 0.4483], ["O", 0.4689, 0.957, 0.8063], ["O", 0.3679, 0.0685, 0.5129], ["O", 0.7183, 0.8325, 0.5427], ["O", 0.0321, 0.283, 0.6001], ["Ga", 0.9518, 0.1672, 0.8588], ["Ga", 0.5188, 0.7981, 0.6831], ["O", 0.6755, 0.2026, 0.9123], ["Ga", 0.8671, 0.8055, 0.765], ["O", 0.5326, 0.4405, 0.6324], ["Ga", 0.6864, 0.1789, 0.7163], ["Ga", 0.8306, 0.7401, 0.5144], ["Ga", 0.3952, 0.5822, 0.9245], ["O", 0.231, 0.9048, 0.6934], ["O", 0.4901, 0.9258, 0.4543], ["O", 0.554, 0.7334, 0.8677], ["Ga", 0.0123, 0.1261, 0.6196], ["O", 0.2715, 0.8033, 0.4681], ["O", 0.8519, 0.0886, 0.6028], ["O", 0.5294, 0.2029, 0.8314], ["O", 0.2734, 0.3282, 0.4534], ["O", 0.8961, 0.4437, 0.7057], ["O", 0.1675, 0.2164, 0.5315], ["O", 0.6439, 0.1777, 0.5463], ["Ga", 0.8115, 0.9486, 0.5721], ["Ga", 0.5248, 0.4622, 0.5157], ["Ga", 0.4654, 0.1265, 0.7864], ["O", 0.3525, 0.3865, 0.6903], ["O", 0.6487, 0.1409, 0.9924], ["O", 0.3069, 0.4848, 0.9576], ["Ga", 0.4731, 0.0489, 0.6261], ["Ga", 0.6006, 0.5838, 0.8601], ["O", 0.7557, 0.579, 0.6592], ["Ga", 0.3618, 0.0009, 0.7107], ["O", 0.7766, 0.5713, 0.8536], ["O", 0.5608, 0.2024, 0.624], ["O", 0.2729, 0.7365, 0.8077], ["Ga", 0.7801, 0.1985, 0.5174], ["O", 0.3722, 0.117, 0.5863], ["O", 0.5372, 0.5106, 0.907], ["O", 0.6268, 0.1142, 0.4338], ["O", 0.9829, 0.9542, 0.4542], ["O", 0.1309, 0.6408, 0.9858], ["Ga", 0.3312, 0.6823, 0.5522], ["O", 0.8292, 0.8527, 0.6198], ["Ga", 0.3948, 0.8914, 0.9309], ["Ga", 0.1685, 0.1065, 0.7846], ["O", 0.4914, 0.8919, 0.7278], ["Ga", 0.3292, 0.5781, 0.809], ["O", 0.8647, 0.0567, 0.5251], ["O", 0.6905, 0.8783, 0.8093], ["O", 0.1297, 0.1256, 0.4311], ["O", 0.7789, 0.9822, 0.9564], ["O", 0.1271, 0.7842, 0.62], ["O", 0.3182, 0.5223, 0.7543], ["O", 0.9453, 0.4059, 0.7976], ["Ga", 0.849, 0.3734, 0.7525], ["O", 0.8403, 0.2112, 0.737], ["O", 0.4187, 0.1228, 0.6767], ["O", 0.3445, 0.6832, 0.608], ["O", 0.5996, 0.6967, 0.5995], ["O", 0.684, 0.4954, 0.5165], ["O", 0.2932, 0.6262, 0.8845], ["O", 0.1248, 0.1301, 0.9833], ["Ga", 0.5623, 0.8845, 0.8496], ["Ga", 0.5569, 0.364, 0.8083], ["Ga", 0.3199, 0.3533, 0.7449], ["O", 0.0885, 0.1978, 0.8281], ["Ga", 0.2347, 0.079, 0.5551], ["O", 0.939, 0.0241, 0.8867], ["O", 0.9273, 0.8751, 0.8119], ["O", 0.5145, 0.3149, 0.9601], ["Ga", 0.9175, 0.4116, 0.9227], ["O", 0.7158, 0.3868, 0.7867], ["O", 0.8913, 0.3259, 0.5296], ["Ga", 0.4754, 0.2903, 0.665], ["O", 0.1817, 0.2851, 0.7646], ["O", 0.4249, 0.8175, 0.5371], ["Ga", 0.9618, 0.1279, 0.7116], ["O", 0.0427, 0.7924, 0.7537], ["O", 0.6786, 0.8076, 0.6754], ["O", 0.7265, 0.0825, 0.6728], ["O", 0.9491, 0.8473, 0.5427], ["O", 0.1939, 0.4782, 0.8302], ["Ga", 0.8999, 0.6712, 0.8714], ["O", 0.7996, 0.7803, 0.4633], ["O", 0.9617, 0.9814, 0.6813], ["O", 0.1454, 0.4437, 0.5236], ["O", 0.44, 0.5558, 0.5532], ["O", 0.7954, 0.3278, 0.6336], ["O", 0.4877, 0.5162, 0.8212], ["Ga", 0.6202, 0.3656, 0.9196], ["O", 0.4716, 0.6406, 0.6782], ["O", 0.4276, 0.3207, 0.5267], ["O", 0.5935, 0.9713, 0.5951], ["O", 0.934, 0.4492, 0.4526], ["Ga", 0.3415, 0.5601, 0.6994], ["O", 0.7639, 0.4422, 0.9467], ["Ga", 0.3289, 0.8837, 0.8269], ["O", 0.1179, 0.0228, 0.5957], ["Ga", 0.9603, 0.3683, 0.6462], ["Ga", 0.9023, 0.9128, 0.926], ["O", 0.9938, 0.5507, 0.9022], ["O", 0.0489, 0.6973, 0.8462], ["O", 0.3227, 0.0856, 0.7587], ["Ga", 0.8268, 0.4469, 0.4959], ["O", 0.7823, 0.9203, 0.7347], ["O", 0.9875, 0.3135, 0.9589], ["Ga", 0.8109, 0.4141, 0.835], ["Ga", 0.684, 0.4301, 0.6564], ["Ga", 0.4805, 0.1657, 0.5436], ["O", 0.4532, 0.2963, 0.7695], ["O", 0.8102, 0.6566, 0.7539], ["Ga", 0.1419, 0.5815, 0.873], ["Ga", 0.0467, 0.3254, 0.5485], ["O", 0.4652, 0.4917, 0.4649], ["O", 0.1567, 0.9505, 0.5263], ["O", 0.6266, 0.6223, 0.9851], ["Ga", 0.2706, 0.3269, 0.5066], ["O", 0.6196, 0.3215, 0.6964], ["Ga", 0.8606, 0.6088, 0.705], ["Ga", 0.0701, 0.6491, 0.6509], ["O", 0.9183, 0.5976, 0.5172], ["O", 0.6611, 0.9979, 0.8764], ["Ga", 0.9997, 0.9771, 0.5067]]}, "structure_after_r2scan": {"lattice_angstrom": [[11.106, 0.0, 0.0], [0.0, 11.106, 0.0], [0.0, 0.0, 33.257]], "sites_fractional": [["Si", 0.0308, 0.0194, 0.4146], ["Ge", 0.2291, 0.2344, 0.4121], ["Si", 0.0098, 0.5121, 0.4195], ["Ge", 0.2248, 0.7347, 0.4215], ["Si", 0.5273, 0.0063, 0.417], ["Ge", 0.7211, 0.2285, 0.4194], ["Si", 0.5233, 0.5218, 0.4223], ["Ge", 0.7359, 0.7334, 0.4164], ["Si", 0.1155, 0.3778, 0.3752], ["Ge", 0.3835, 0.1193, 0.3776], ["Si", 0.1205, 0.8716, 0.3747], ["Ge", 0.3764, 0.6214, 0.3808], ["Si", 0.6146, 0.3753, 0.3787], ["Ge", 0.8786, 0.1273, 0.3786], ["Si", 0.6248, 0.8725, 0.3744], ["Ge", 0.8834, 0.6267, 0.3761], ["Si", 0.9977, 0.2511, 0.334], ["Ge", 0.2513, 0.9981, 0.3344], ["Si", 0.0013, 0.7497, 0.3329], ["Ge", 0.2481, 0.5008, 0.3352], ["Si", 0.5009, 0.2493, 0.3347], ["Ge", 0.7508, 0.0007, 0.3345], ["Si", 0.498, 0.7481, 0.335], ["Ge", 0.7474, 0.4971, 0.3358], ["Si", 0.1223, 0.125, 0.2922], ["Ge", 0.3778, 0.375, 0.2922], ["Si", 0.1223, 0.625, 0.2922], ["Ge", 0.3778, 0.875, 0.2922], ["Si", 0.6223, 0.125, 0.2922], ["Ge", 0.8778, 0.375, 0.2922], ["Si", 0.6223, 0.625, 0.2922], ["Ge", 0.8778, 0.875, 0.2922], ["Si", 0.0027, 0.0, 0.2505], ["Ge", 0.2472, 0.25, 0.2505], ["Si", 0.0027, 0.5, 0.2505], ["Ge", 0.2472, 0.75, 0.2505], ["Si", 0.5027, 0.0, 0.2505], ["Ge", 0.7472, 0.25, 0.2505], ["Si", 0.5027, 0.5, 0.2505], ["Ge", 0.7472, 0.75, 0.2505], ["Si", 0.1223, 0.375, 0.2087], ["Ge", 0.3778, 0.125, 0.2087], ["Si", 0.1223, 0.875, 0.2087], ["Ge", 0.3778, 0.625, 0.2087], ["Si", 0.6223, 0.375, 0.2087], ["Ge", 0.8778, 0.125, 0.2087], ["Si", 0.6223, 0.875, 0.2087], ["Ge", 0.8778, 0.625, 0.2087], ["Si", 0.0027, 0.25, 0.167], ["Ge", 0.2472, 0.0, 0.167], ["Si", 0.0027, 0.75, 0.167], ["Ge", 0.2472, 0.5, 0.167], ["Si", 0.5027, 0.25, 0.167], ["Ge", 0.7472, 0.0, 0.167], ["Si", 0.5027, 0.75, 0.167], ["Ge", 0.7472, 0.5, 0.167], ["Si", 0.1223, 0.125, 0.1252], ["Ge", 0.3778, 0.375, 0.1252], ["Si", 0.1223, 0.625, 0.1252], ["Ge", 0.3778, 0.875, 0.1252], ["Si", 0.6223, 0.125, 0.1252], ["Ge", 0.8778, 0.375, 0.1252], ["Si", 0.6223, 0.625, 0.1252], ["Ge", 0.8778, 0.875, 0.1252], ["Si", 0.0008, 0.0022, 0.0845], ["Ge", 0.251, 0.2495, 0.0817], ["Si", 0.9989, 0.5013, 0.0818], ["Ge", 0.2479, 0.7529, 0.0839], ["Si", 0.4977, 0.9999, 0.0813], ["Ge", 0.7509, 0.2507, 0.084], ["Si", 0.5006, 0.5015, 0.0842], ["Ge", 0.745, 0.7479, 0.0808], ["Si", 0.1231, 0.3768, 0.041], ["Ge", 0.3796, 0.1273, 0.0363], ["Si", 0.1186, 0.8778, 0.0438], ["Ge", 0.3788, 0.6273, 0.0425], ["Si", 0.6224, 0.3758, 0.0441], ["Ge", 0.8909, 0.1359, 0.0415], ["Si", 0.61, 0.8671, 0.0382], ["Ge", 0.8816, 0.6288, 0.0363], ["Si", 0.0306, 0.2394, 0.9969], ["Ge", 0.2227, 0.0137, 0.9997], ["Si", 0.0274, 0.7444, 0.9981], ["Ge", 0.2295, 0.5261, 0.0015], ["Si", 0.5325, 0.239, 0.0005], ["Ge", 0.7389, 0.0166, 0.0091], ["Si", 0.5131, 0.7166, 0.9952], ["Ge", 0.7278, 0.5093, 0.9979], ["O", 0.5, 0.9787, 0.953], ["Ga", 0.6548, 0.1509, 0.8565], ["O", 0.8204, 0.8065, 0.8877], ["O", 0.384, 0.8953, 0.8768], ["O", 0.3994, 0.877, 0.648], ["Ga", 0.7161, 0.7095, 0.6311], ["O", 0.7442, 0.2769, 0.4707], ["Ga", 0.0912, 0.8347, 0.5682], ["Ga", 0.2594, 0.7766, 0.6474], ["Ga", 0.7813, 0.9192, 0.6733], ["O", 0.43, 0.7314, 0.953], ["O", 0.2416, 0.9317, 0.9551], ["Ga", 0.0765, 0.583, 0.5048], ["O", 0.9322, 0.7062, 0.6798], ["O", 0.9744, 0.813, 0.9594], ["O", 0.1658, 0.9498, 0.815], ["Ga", 0.6278, 0.0527, 0.933], ["O", 0.0527, 0.0471, 0.7435], ["Ga", 0.0618, 0.8954, 0.7138], ["Ga", 0.6981, 0.1637, 0.6133], ["Ga", 0.5539, 0.826, 0.5662], ["Ga", 0.8038, 0.9365, 0.8451], ["O", 0.5838, 0.0888, 0.7522], ["Ga", 0.4635, 0.5734, 0.6099], ["O", 0.888, 0.3195, 0.8742], ["O", 0.9903, 0.2057, 0.6666], ["O", 0.1587, 0.6896, 0.5387], ["O", 0.6393, 0.3824, 0.8602], ["Ga", 0.3665, 0.9054, 0.4917], ["O", 0.1994, 0.6409, 0.6776], ["Ga", 0.6139, 0.9251, 0.7598], ["Ga", 0.0769, 0.805, 0.8065], ["O", 0.7962, 0.1148, 0.83], ["O", 0.0034, 0.4957, 0.6294], ["Ga", 0.0814, 0.3485, 0.8065], ["O", 0.6348, 0.6133, 0.43], ["O", 0.1043, 0.6064, 0.4467], ["O", 0.4526, 0.9518, 0.8069], ["O", 0.3669, 0.0542, 0.5174], ["O", 0.7074, 0.8241, 0.543], ["O", 0.0183, 0.2698, 0.5976], ["Ga", 0.9335, 0.1609, 0.8592], ["Ga", 0.4999, 0.7881, 0.6834], ["O", 0.6597, 0.2014, 0.9091], ["Ga", 0.8516, 0.7953, 0.7635], ["O", 0.5132, 0.4315, 0.6321], ["Ga", 0.666, 0.1639, 0.7116], ["Ga", 0.8171, 0.7293, 0.5134], ["Ga", 0.3815, 0.5835, 0.9232], ["O", 0.2153, 0.8938, 0.6936], ["O", 0.4784, 0.9239, 0.4527], ["O", 0.5361, 0.7179, 0.8608], ["Ga", 0.9971, 0.1137, 0.6177], ["O", 0.264, 0.7952, 0.4679], ["O", 0.8385, 0.0737, 0.6013], ["O", 0.5196, 0.1951, 0.8304], ["O", 0.2734, 0.3185, 0.4537], ["O", 0.866, 0.4283, 0.7044], ["O", 0.1619, 0.207, 0.5304], ["O", 0.6467, 0.1771, 0.5535], ["Ga", 0.8115, 0.9339, 0.5703], ["Ga", 0.5197, 0.4512, 0.5153], ["Ga", 0.4504, 0.1186, 0.7856], ["O", 0.3343, 0.378, 0.6912], ["O", 0.6409, 0.1394, 0.9904], ["O", 0.2893, 0.487, 0.9547], ["Ga", 0.4458, 0.0377, 0.6275], ["Ga", 0.5873, 0.5669, 0.8595], ["O", 0.7316, 0.5663, 0.6584], ["Ga", 0.3435, 0.9906, 0.7121], ["O", 0.7679, 0.5699, 0.8506], ["O", 0.5342, 0.1934, 0.6226], ["O", 0.2547, 0.7316, 0.8065], ["Ga", 0.776, 0.1922, 0.5182], ["O", 0.3461, 0.1141, 0.5895], ["O", 0.5239, 0.5117, 0.909], ["O", 0.622, 0.1073, 0.4331], ["O", 0.9798, 0.9449, 0.4523], ["O", 0.1249, 0.6428, 0.9852], ["Ga", 0.3201, 0.6706, 0.5501], ["O", 0.8101, 0.8415, 0.619], ["Ga", 0.3816, 0.8907, 0.9315], ["Ga", 0.15, 0.0992, 0.7847], ["O", 0.4742, 0.8826, 0.728], ["Ga", 0.3103, 0.5719, 0.8125], ["O", 0.8577, 0.0482, 0.5232], ["O", 0.6754, 0.8765, 0.809], ["O", 0.1291, 0.1171, 0.4308], ["O", 0.7694, 0.9816, 0.9559], ["O", 0.1103, 0.7713, 0.619], ["O", 0.2969, 0.5149, 0.7557], ["O", 0.9251, 0.3931, 0.7955], ["Ga", 0.8248, 0.3573, 0.7516], ["O", 0.8178, 0.1964, 0.7346], ["O", 0.3998, 0.1116, 0.6778], ["O", 0.3286, 0.6718, 0.6064], ["O", 0.5824, 0.6894, 0.599], ["O", 0.6783, 0.4878, 0.5178], ["O", 0.2824, 0.6123, 0.8797], ["O", 0.1188, 0.1307, 0.9832], ["Ga", 0.5476, 0.8742, 0.8496], ["Ga", 0.5384, 0.3567, 0.8085], ["Ga", 0.3018, 0.3471, 0.746], ["O", 0.0688, 0.1898, 0.8277], ["Ga", 0.2231, 0.0681, 0.5544], ["O", 0.9255, 0.0163, 0.8859], ["O", 0.9123, 0.864, 0.8104], ["O", 0.5023, 0.3088, 0.9596], ["Ga", 0.9028, 0.4039, 0.9229], ["O", 0.6964, 0.3755, 0.7867], ["O", 0.8868, 0.3192, 0.5284], ["Ga", 0.454, 0.2827, 0.6644], ["O", 0.1637, 0.2764, 0.7646], ["O", 0.4162, 0.8027, 0.5352], ["Ga", 0.9429, 0.1182, 0.7099], ["O", 0.0269, 0.7842, 0.7523], ["O", 0.6585, 0.799, 0.6739], ["O", 0.7031, 0.0704, 0.6675], ["O", 0.9387, 0.8378, 0.5417], ["O", 0.1707, 0.4689, 0.8301], ["Ga", 0.8875, 0.6652, 0.8715], ["O", 0.788, 0.7798, 0.4636], ["O", 0.9438, 0.97, 0.6809], ["O", 0.1404, 0.4353, 0.5221], ["O", 0.428, 0.543, 0.552], ["O", 0.774, 0.3137, 0.6292], ["O", 0.4655, 0.5049, 0.8211], ["Ga", 0.6051, 0.3645, 0.9197], ["O", 0.4478, 0.6337, 0.6792], ["O", 0.4267, 0.3063, 0.5279], ["O", 0.5592, 0.9722, 0.5909], ["O", 0.9258, 0.4436, 0.4515], ["Ga", 0.321, 0.5516, 0.701], ["O", 0.751, 0.4387, 0.9462], ["Ga", 0.3123, 0.8774, 0.8272], ["O", 0.1022, 0.0096, 0.5943], ["Ga", 0.9389, 0.3528, 0.6417], ["Ga", 0.8901, 0.9073, 0.9263], ["O", 0.9795, 0.5428, 0.9024], ["O", 0.0367, 0.6909, 0.8468], ["O", 0.3048, 0.0766, 0.7592], ["Ga", 0.8189, 0.4394, 0.4948], ["O", 0.7648, 0.9097, 0.7332], ["O", 0.9776, 0.3073, 0.9581], ["Ga", 0.7937, 0.4101, 0.8343], ["Ga", 0.6668, 0.4148, 0.6547], ["Ga", 0.4738, 0.1545, 0.5511], ["O", 0.4345, 0.2871, 0.7699], ["O", 0.7919, 0.6476, 0.7528], ["Ga", 0.1255, 0.5713, 0.8736], ["Ga", 0.0423, 0.3168, 0.5464], ["O", 0.4645, 0.4826, 0.4644], ["O", 0.1471, 0.9399, 0.5253], ["O", 0.6203, 0.6233, 0.9835], ["Ga", 0.2697, 0.3153, 0.5066], ["O", 0.6002, 0.3092, 0.6946], ["Ga", 0.8375, 0.5935, 0.7041], ["Ga", 0.0497, 0.6363, 0.6498], ["O", 0.9104, 0.5904, 0.5155], ["O", 0.6458, 0.9873, 0.8775], ["Ga", 0.9914, 0.9668, 0.5047]]}, "definitions": "The barrier for holes is the channel's valence edge less the insulator's, and that for electrons is the insulator's conduction edge less the channel's. By our own rule, the glass's valence edge passes over one filled level for every 20 anions, which in oxides usually puts it 0.2 to 0.7 eV under the highest, and with nitrogen can put it further. Its conduction edge passes over up to as many empty levels that are spread over fewer than ten atoms.", "notes_on_the_results": {"why_null": "Most of this design's stacks have no gap, so charge can cross their interfaces and pin the line-up. The mean barriers are left null, as are those of each stack with no gap."}, "run_times": ["r²SCAN and HSE06 on the channel's crystal in our DFT code (8 atoms): 40 s on 16 vCPUs (AMD EPYC).", "melt, quench and vibrations of the glass with PET-MAD, 6 runs (125 atoms): 2,142 to 2,286 s each on 4 vCPUs (AMD EPYC).", "r²SCAN relaxation of the glass in our DFT code, 6 runs (125 atoms): 135 to 645 s each on 16 vCPUs (AMD EPYC, Intel Xeon).", "levels of the glass in our DFT code, once with HSE06 and twice with dielectric-dependent PBE0, 6 runs (125 atoms): 434 to 827 s each on 16 vCPUs (AMD EPYC).", "melt and quench of the insulator on the channel with PET-MAD, 10 runs (249 atoms): 562 to 6,340 s each on 16 vCPUs (AMD EPYC, Intel Xeon).", "r²SCAN relaxation of the stack in our DFT code, 10 runs (249 atoms): 176 to 608 s each on 16 vCPUs (AMD EPYC, Intel Xeon)."]}